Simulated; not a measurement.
{"material": "amorphous Nb₀.₈La₀.₂O₂.₃ on GaN", "family": "amorphous insulators on GaN and silicon carbide", "design": {"channel": "GaN", "host": "Nb", "guest": "La", "share": 0.2, "nitrogen": 0}, "what": "one cell of amorphous Nb₀.₈La₀.₂O₂.₃", "formula": "La6Nb24O69", "method": "Quenched from the melt with the learned potential PET-MAD, which also gave the vibrations, and relaxed with its cell in r²SCAN (our DFT code). The gap with vibrations is from one snapshot, so its difference from the gap at rest is noisy. A gap is at Γ. It passes over one filled level for every 20 anions, and up to as many empty ones that are spread over fewer than ten atoms. Our DFT code is version 0.2.0, and VASP is version 6.6.1, in our patched build r10. PET-MAD gives forces in two ways, as the gradient of its energy and by a quicker direct prediction, which needn't agree with it. This cell was quenched with the gradient, and the glasses in the method's own check against measurements with the direct forces. The optical permittivity is from r²SCAN in VASP.", "check_against_measurements": {"summary": "Barriers for holes were compared with 18 photoemission values from three groups, mostly of simple oxides on GaN. A change of insulator within one group's values was 0.63 eV off, against 1.03 eV for predicting no change, but among the metal oxides alone it was hardly better than predicting no change. Barriers for electrons failed the same check (1.6 eV off, no better than no change), and oxynitrides, the interface's own dipole and the other properties are unchecked.", "properties": {"barrier for holes": {"bar": "missed, with an error in a change of 0.63 eV, where 0.5 was allowed and predicting no change gives 1.03", "least_change_taken_as_resolved": "0.65 eV"}}, "failed": {"barrier for electrons": "an error in a change of 1.63 eV, against a bar of 0.50 and 1.60 for predicting no change"}}, "known_limit": "Against 12 measured cases on GaN and SiC, ten of this method's conduction edges were within about 0.8 eV, as often high as low. MgO's was about 3 eV too low, and that of an oxide of Al and Ti 1.5 eV too high. So a change in the barrier for electrons between insulators was no better than predicting none.", "caveats": ["By our own rule, a cell is partly crystallised if its cations' strongest Bragg peak is over half a perfect crystal's. Glassy ones have 0.15 to 0.4 of it, and some lie between.", "The hybrid's gaps of these glasses can miss those of real films by about 2 eV either way. Silica's is 9.9 eV against a measured 8.9 (Afanas'ev and Stesmans, 2000), and MgO's barriers on GaN are 2.3 eV for holes and 0.1 for electrons, against a measured 1.2 and 2.8 (Supardan and colleagues, 2019)."], "quench_ps": 14.7, "partly_crystallised": false, "density_g_cm3": 4.198, "optical_permittivity_zz": 3.761, "gap_ev": {"r2scan": 3.655, "hse06": 4.698, "dielectric_dependent_pbe0": 5.611, "dielectric_dependent_pbe0_with_vibrations": 5.382}, "cations": {"La": {"anions_around": 6.833, "median_bond_angstrom": 2.46}, "Nb": {"anions_around": 5.208, "median_bond_angstrom": 1.924}}, "largest_force_left_ev_angstrom": 0.058, "structure_from_learned_potential": {"lattice_angstrom": [[11.791, 0.0, 0.0], [0.0, 11.791, 0.0], [0.0, 0.0, 11.791]], "sites_fractional": [["O", 0.7143, 0.2008, 0.4371], ["Nb", 0.8323, 0.769, 0.4267], ["Nb", 0.7181, 0.0575, 0.3831], ["Nb", 0.1278, 0.955, 0.1632], ["O", 0.5886, 0.5102, 0.3271], ["O", 0.1922, 0.3701, 0.112], ["O", 0.039, 0.421, 0.4642], ["Nb", 0.0299, 0.6549, 0.26], ["La", 0.6432, 0.7815, 0.9719], ["O", 0.2371, 0.3193, 0.3896], ["O", 0.9041, 0.2641, 0.5795], ["O", 0.431, 0.4813, 0.989], ["Nb", 0.494, 0.3276, 0.6847], ["Nb", 0.1289, 0.8572, 0.4687], ["O", 0.591, 0.2586, 0.1016], ["O", 0.855, 0.2611, 0.1455], ["O", 0.4779, 0.8777, 0.5789], ["O", 0.6322, 0.6966, 0.1589], ["Nb", 0.2728, 0.1925, 0.5062], ["O", 0.8081, 0.8459, 0.0447], ["Nb", 0.6076, 0.1029, 0.0652], ["La", 0.6244, 0.4247, 0.9825], ["O", 0.3216, 0.1056, 0.3794], ["O", 0.1489, 0.9296, 0.3166], ["O", 0.5635, 0.3927, 0.5471], ["O", 0.1905, 0.5305, 0.5907], ["O", 0.3603, 0.5281, 0.4467], ["O", 0.9898, 0.3549, 0.9721], ["O", 0.7328, 0.4835, 0.1568], ["Nb", 0.0868, 0.455, 0.0399], ["O", 0.0695, 0.9702, 0.5517], ["O", 0.4669, 0.3136, 0.3237], ["Nb", 0.4846, 0.4349, 0.4177], ["O", 0.7091, 0.6745, 0.414], ["O", 0.5805, 0.4311, 0.7731], ["O", 0.0063, 0.7063, 0.7542], ["O", 0.7754, 0.8931, 0.3553], ["Nb", 0.6683, 0.5835, 0.726], ["O", 0.3716, 0.3314, 0.7996], ["O", 0.1461, 0.7387, 0.5764], ["O", 0.6535, 0.5997, 0.8904], ["O", 0.836, 0.8371, 0.5703], ["Nb", 0.4339, 0.9236, 0.1547], ["O", 0.5902, 0.9374, 0.1103], ["O", 0.1756, 0.0992, 0.1541], ["O", 0.5706, 0.0199, 0.437], ["La", 0.3657, 0.7014, 0.6123], ["O", 0.292, 0.8573, 0.4737], ["O", 0.9566, 0.1063, 0.9419], ["La", 0.4862, 0.0098, 0.7495], ["O", 0.6913, 0.103, 0.2395], ["O", 0.4358, 0.0819, 0.1433], ["Nb", 0.4199, 0.9657, 0.4643], ["O", 0.3614, 0.307, 0.5746], ["O", 0.1836, 0.5005, 0.9175], ["O", 0.2766, 0.8981, 0.0973], ["O", 0.3616, 0.0712, 0.5843], ["O", 0.0579, 0.893, 0.0052], ["O", 0.3262, 0.9901, 0.88], ["Nb", 0.3285, 0.8436, 0.9184], ["O", 0.9113, 0.8744, 0.8557], ["O", 0.5473, 0.0899, 0.927], ["O", 0.76, 0.2983, 0.9155], ["O", 0.3602, 0.5788, 0.7664], ["O", 0.9916, 0.4695, 0.6835], ["Nb", 0.7072, 0.6067, 0.2529], ["Nb", 0.8122, 0.8777, 0.7282], ["Nb", 0.901, 0.9688, 0.0226], ["O", 0.5554, 0.6346, 0.6383], ["O", 0.4202, 0.8075, 0.7961], ["La", 0.3122, 0.2324, 0.2102], ["O", 0.0072, 0.6304, 0.981], ["O", 0.9632, 0.9904, 0.1663], ["Nb", 0.1854, 0.4675, 0.4445], ["O", 0.1252, 0.178, 0.5565], ["Nb", 0.9606, 0.1106, 0.5658], ["O", 0.7677, 0.4869, 0.6437], ["Nb", 0.8752, 0.2354, 0.9955], ["O", 0.0038, 0.7746, 0.3915], ["O", 0.6781, 0.929, 0.7831], ["Nb", 0.0403, 0.6066, 0.6339], ["O", 0.8811, 0.0322, 0.6758], ["O", 0.0196, 0.5195, 0.1737], ["O", 0.5541, 0.1915, 0.6984], ["O", 0.863, 0.6728, 0.2661], ["O", 0.7594, 0.7217, 0.7429], ["O", 0.447, 0.8049, 0.0255], ["Nb", 0.3345, 0.4709, 0.8701], ["O", 0.7659, 0.0792, 0.0251], ["O", 0.8892, 0.07, 0.4374], ["O", 0.1541, 0.5911, 0.3482], ["Nb", 0.0378, 0.7567, 0.9057], ["Nb", 0.8827, 0.4223, 0.5449], ["La", 0.7101, 0.3112, 0.2721], ["O", 0.8129, 0.4309, 0.4088], ["O", 0.4324, 0.8923, 0.3063], ["O", 0.0951, 0.7567, 0.1742], ["O", 0.1967, 0.7541, 0.8848], ["O", 0.9275, 0.6128, 0.5253]]}, "structure_after_r2scan": {"lattice_angstrom": [[11.715, 0.272, -0.349], [0.272, 11.689, -0.045], [-0.349, -0.045, 12.055]], "sites_fractional": [["O", 0.6926, 0.2216, 0.4232], ["Nb", 0.8283, 0.7761, 0.4204], ["Nb", 0.6974, 0.0699, 0.39], ["Nb", 0.1112, 0.9584, 0.1498], ["O", 0.5976, 0.4893, 0.3466], ["O", 0.2013, 0.3896, 0.1604], ["O", 0.0469, 0.4131, 0.4473], ["Nb", 0.0188, 0.6604, 0.25], ["La", 0.6075, 0.7366, 0.0065], ["O", 0.2683, 0.3188, 0.4187], ["O", 0.9008, 0.2725, 0.565], ["O", 0.4735, 0.5672, 0.9709], ["Nb", 0.4993, 0.3234, 0.6947], ["Nb", 0.1274, 0.8635, 0.4463], ["O", 0.6046, 0.2578, 0.0837], ["O", 0.8791, 0.2448, 0.1457], ["O", 0.4675, 0.8664, 0.5894], ["O", 0.6102, 0.6949, 0.2018], ["Nb", 0.2692, 0.1923, 0.5394], ["O", 0.793, 0.8177, 0.0311], ["Nb", 0.591, 0.0974, 0.07], ["La", 0.6321, 0.4114, 0.9556], ["O", 0.3148, 0.0999, 0.4054], ["O", 0.1505, 0.9301, 0.2996], ["O", 0.5196, 0.3525, 0.5387], ["O", 0.1978, 0.5351, 0.5727], ["O", 0.3625, 0.5302, 0.4269], ["O", 0.039, 0.3407, 0.9831], ["O", 0.7136, 0.4871, 0.1525], ["Nb", 0.1088, 0.4609, 0.0541], ["O", 0.0727, 0.9836, 0.5234], ["O", 0.4567, 0.3135, 0.2886], ["Nb", 0.4768, 0.4165, 0.4005], ["O", 0.7118, 0.6766, 0.4243], ["O", 0.6187, 0.4171, 0.7481], ["O", 0.0163, 0.7165, 0.7426], ["O", 0.7514, 0.8998, 0.3591], ["Nb", 0.6812, 0.5808, 0.7159], ["O", 0.4278, 0.3767, 0.8398], ["O", 0.1432, 0.7444, 0.5575], ["O", 0.6816, 0.59, 0.8738], ["O", 0.858, 0.8429, 0.5619], ["Nb", 0.4356, 0.9174, 0.1708], ["O", 0.5805, 0.9245, 0.1152], ["O", 0.1332, 0.1106, 0.1502], ["O", 0.562, 0.0305, 0.461], ["La", 0.3616, 0.6858, 0.5773], ["O", 0.2917, 0.8507, 0.4595], ["O", 0.9402, 0.0911, 0.9488], ["La", 0.4833, 0.9952, 0.7611], ["O", 0.6742, 0.1, 0.2418], ["O", 0.4332, 0.0832, 0.1541], ["Nb", 0.4172, 0.9636, 0.4734], ["O", 0.3355, 0.2935, 0.6412], ["O", 0.2263, 0.4998, 0.9579], ["O", 0.2707, 0.9302, 0.0867], ["O", 0.3561, 0.0612, 0.6028], ["O", 0.0533, 0.8863, 0.9993], ["O", 0.3012, 0.9827, 0.858], ["Nb", 0.3221, 0.8564, 0.9391], ["O", 0.9021, 0.8663, 0.8554], ["O", 0.5165, 0.0834, 0.9376], ["O", 0.796, 0.3074, 0.9226], ["O", 0.3349, 0.6049, 0.7538], ["O", 0.009, 0.4767, 0.6584], ["Nb", 0.7026, 0.5928, 0.2729], ["Nb", 0.8182, 0.8732, 0.7132], ["Nb", 0.871, 0.9465, 0.015], ["O", 0.5473, 0.6226, 0.6439], ["O", 0.4627, 0.8223, 0.8722], ["La", 0.2915, 0.2108, 0.2333], ["O", 0.0294, 0.6229, 0.9653], ["O", 0.945, 0.9672, 0.1563], ["Nb", 0.1871, 0.4675, 0.434], ["O", 0.1197, 0.1854, 0.5699], ["Nb", 0.9583, 0.1125, 0.5647], ["O", 0.7774, 0.4922, 0.6185], ["Nb", 0.9147, 0.237, 0.0016], ["O", 0.9969, 0.7879, 0.3741], ["O", 0.6865, 0.9476, 0.7346], ["Nb", 0.0475, 0.62, 0.6192], ["O", 0.9033, 0.0361, 0.6772], ["O", 0.0064, 0.5288, 0.1569], ["O", 0.5524, 0.1836, 0.7225], ["O", 0.8508, 0.6717, 0.2698], ["O", 0.7622, 0.7217, 0.7147], ["O", 0.4197, 0.7862, 0.0751], ["Nb", 0.3573, 0.519, 0.8777], ["O", 0.7405, 0.051, 0.0232], ["O", 0.8642, 0.0741, 0.4452], ["O", 0.1453, 0.5937, 0.3385], ["Nb", 0.0465, 0.7549, 0.8982], ["Nb", 0.8908, 0.4297, 0.5274], ["La", 0.7262, 0.306, 0.2515], ["O", 0.8207, 0.4435, 0.3871], ["O", 0.442, 0.894, 0.3216], ["O", 0.0874, 0.7569, 0.1691], ["O", 0.2095, 0.7515, 0.8907], ["O", 0.9356, 0.6216, 0.5068]]}, "run_times": ["r²SCAN and HSE06 on the channel's crystal in our DFT code (4 atoms): 11 s on 16 vCPUs (Intel Xeon).", "melt and quench of the insulator on the channel with PET-MAD, 10 runs (276 atoms): 1,165 to 1,788 s each on 16 vCPUs (AMD EPYC).", "r²SCAN relaxation of the stack in our DFT code, 10 runs (366 atoms): 422 to 1,496 s each on 16 vCPUs (Intel Xeon).", "melt, quench and vibrations of the glass with PET-MAD, on its energy's gradient, 6 runs (99 atoms): 2,965 to 4,524 s each on 4 vCPUs (AMD EPYC).", "r²SCAN relaxation of the glass in our DFT code, 6 runs (99 atoms): 194 to 947 s each on 16 vCPUs (AMD EPYC, Intel Xeon).", "levels of the glass in our DFT code, once with HSE06 and twice with dielectric-dependent PBE0, 6 runs (99 atoms): 250 to 1,086 s each on 16 vCPUs (AMD EPYC, Intel Xeon)."]}